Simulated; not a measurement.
{"conductor": "Mo (bcc)", "boundary": "Σ97 (5 5 12)[1-10] symmetric tilt boundary", "disorientation_deg": 60.7, "series": ["The resistance of grain boundaries in Mo (bcc): symmetric tilt about [1-10]", "The resistance of the Σ97 (5 5 12)[1-10] symmetric tilt boundary in cubic conductors"], "method": "Landauer transmission at zero bias between two semi-infinite perfect crystals, from plane-wave PAW DFT in our DFT code, in r²SCAN, PBEsol and LAK (the meta-GGA of Lebeda, Aschebrock and Kümmel), all on one structure. The junction's potential comes from a slab of 242 atoms, with about 15 Å or more of each crystal, k-points that span 38 Å or more, a Gaussian smearing of 0.1 eV and no search for lower electronic states. The program then solved that slab again with Fermi–Dirac occupations at 300 K, on k-points that it chose for an error of 1% in the resistance (66 inequivalent ones in r²SCAN, where the table of runs counts the first run's). Each crystal's potential comes from a bulk run of its own. The plane waves fade out smoothly around 450 eV in r²SCAN, 300 eV in PBEsol and 570 eV in LAK. The conductance per area, G, is averaged over the electrons' energies at 300 K, with the atoms at rest, and is summed over 305 inequivalent k-points in r²SCAN, which the program refined. With G₁ and G₂ the perfect crystals' ballistic conductances, the specific resistance is 1/G − (1/G₁ + 1/G₂)/2, a formula that takes the arriving electrons' directions to be randomised. 1 fΩ m² is 10⁻¹⁵ Ω m².", "structure_found_by": "The clean boundary is flat, ordered and at 0 K. 1,981 trials on interatomic potentials, ranked by the learned potential PET-MAD, proposed its forms. r²SCAN relaxed the best in a periodic bicrystal, whose boundaries are about 13 Å apart, and this is the lowest that ended soundly, or the simplest that ties with it. It was then set between two perfect crystals at r²SCAN's lattice, which were held at the offset of that bicrystal's grains, and r²SCAN relaxed the 25 Å between them again, in a slab with about 7 Å or more of each.", "tests": "On 15 ordered grain boundaries in 11 conductors, 25 Å of each crystal in the slab changed the resistance by at most 0.5%. Relaxing a region about 10 Å thicker around each of those boundaries changed its resistance by at most 2%. As a second code, SIESTA with TBtrans repeated 200 of our smaller ordered boundaries in PBEsol, on the same structures and by the same formula. Of those, 95 had a guest, and 183 were drawn at random. It gave no result on 2 more. Our DFT code's whole resistance differed from SIESTA's by a median 1.3%, and by at most 20%.", "lab_check": "This method missed its lab check. As a share of what measured polycrystals show for each boundary crossed, which is itself uncertain by up to twofold, the median resistance of clean coincidence boundaries was about 90% in Al, 20% in Cu and 20% in Ni. Against less certain measurements it was about 50% in Au and 80% in Mo. Aluminium's coherent twin resisted 9 times as much as in its one measurement, in each of two programs. Earlier studies by this method missed too, as real boundaries in bulk metals resisted more than the calculated ones.", "results": {"r²SCAN": {"specific_resistance_fOhm_m2": 0.739, "conductance_per_fOhm_m2": 0.639, "perfect_crystal's_ballistic_conductance_per_fOhm_m2": 1.21, "percent_of_channels_reflected": 47.2, "program's_estimate_of_the_k_sum's_error_in_the_conductance_percent": 1.0}, "PBEsol": {"specific_resistance_fOhm_m2": 0.71, "conductance_per_fOhm_m2": 0.662, "perfect_crystal's_ballistic_conductance_per_fOhm_m2": 1.25, "percent_of_channels_reflected": 47.0, "program's_estimate_of_the_k_sum's_error_in_the_conductance_percent": 1.0}, "LAK": {"specific_resistance_fOhm_m2": 0.775, "conductance_per_fOhm_m2": 0.6119, "perfect_crystal's_ballistic_conductance_per_fOhm_m2": 1.16, "percent_of_channels_reflected": 47.4, "program's_estimate_of_the_k_sum's_error_in_the_conductance_percent": 0.9}}, "range_across_methods_as_percent_of_their_mean": 8.9, "resistivity_that_one_such_boundary_across_a_line_every_10_nm_would_add_uOhm_cm": {"r²SCAN": 7.39, "PBEsol": 7.1, "LAK": 7.75}, "copper_calculated_likewise": {"boundary": "Σ5 (210)[001] symmetric tilt boundary", "specific_resistance_fOhm_m2": {"r²SCAN": 0.142, "PBEsol": 0.14, "LAK": 0.146}, "this_boundary's_over_that": {"r²SCAN": 5.2, "PBEsol": 5.1, "LAK": 5.3}}, "the_boundary": {"about": "In r²SCAN, for the clean boundary in the periodic bicrystal. A bond joins atoms within 3.8 Å. An atom is disturbed if its neighbours lie, as a root mean square, over a tenth of the shortest bond from their places in either grain.", "lattice_constants_A": [3.151, 3.151, 3.151], "energy_J_m2": 1.678, "excess_volume_A3_per_A2": 0.21, "repeat's_area_A2": 69.1, "the_boundary's_plane_is": "a mirror", "disturbed_atoms_per_nm2": 31.8, "net_bonds_missing_per_nm2": 8.7, "shortest_distances_A": {"bicrystal": {"Mo–Mo": 2.46}, "bulk": {"Mo–Mo": 2.73}}}, "its_electrons": {"method": "r²SCAN", "percent_reflected_at_0.15_eV_below_the_Fermi_level_at_it_and_0.15_eV_above": [45, 47, 48], "least_and_most_Bader_charge_e": {"between_the_crystals": {"Mo": [-0.18, 0.23]}, "in_the_lower_crystal": {"Mo": 0.01}}}, "structure": {"repeat_in_the_plane_A": [[4.4559, 0.0, 0.0], [-2.2279, 15.5158, 0.0]], "lower_crystal": {"fills_the_heights_below_A": 0.334, "vectors_A": [[-4.4559, 0.0, 0.0], [-2.2279, -15.5158, 0.0], [0.0, -2.7193, 0.2262]], "atoms_A": [["Mo", 0.0, 1.36, 6.328]]}, "atoms_between_A": [["Mo", 0.0, 9.996, 0.448], ["Mo", 0.0, 7.276, 0.678], ["Mo", 0.0, 4.56, 0.891], ["Mo", 0.0, 1.848, 1.116], ["Mo", 2.228, 14.643, 1.341], ["Mo", 2.228, 11.911, 1.572], ["Mo", 2.228, 9.182, 1.808], ["Mo", 2.228, 6.461, 2.041], ["Mo", 2.228, 3.758, 2.262], ["Mo", 2.228, 1.049, 2.472], ["Mo", 0.0, 13.841, 2.69], ["Mo", 0.0, 11.104, 2.919], ["Mo", 0.0, 8.37, 3.165], ["Mo", 0.0, 5.664, 3.411], ["Mo", 0.0, 2.968, 3.62], ["Mo", 0.0, 0.262, 3.819], ["Mo", 2.228, 13.042, 4.032], ["Mo", 2.228, 10.29, 4.275], ["Mo", 2.228, 7.562, 4.543], ["Mo", 2.228, 4.864, 4.786], ["Mo", 2.228, 2.181, 4.99], ["Mo", 0.0, 14.987, 5.171], ["Mo", 0.0, 12.239, 5.373], ["Mo", 0.0, 9.48, 5.624], ["Mo", 0.0, 6.749, 5.918], ["Mo", 0.0, 4.08, 6.164], ["Mo", 0.0, 1.4, 6.343], ["Mo", 2.228, 14.194, 6.497], ["Mo", 2.228, 11.42, 6.713], ["Mo", 2.228, 8.647, 6.997], ["Mo", 2.228, 5.96, 7.33], ["Mo", 2.228, 3.304, 7.546], ["Mo", 2.228, 0.61, 7.685], ["Mo", 0.0, 13.389, 7.819], ["Mo", 0.0, 10.61, 8.037], ["Mo", 0.0, 7.843, 8.385], ["Mo", 0.0, 5.2, 8.739], ["Mo", 0.0, 2.525, 8.9], ["Mo", 2.228, 15.326, 9.0], ["Mo", 2.228, 12.588, 9.104], ["Mo", 2.228, 9.781, 9.359], ["Mo", 2.228, 7.061, 9.966], ["Mo", 2.228, 4.417, 10.156], ["Mo", 2.228, 1.7, 10.24], ["Mo", 0.0, 14.485, 10.304], ["Mo", 0.0, 11.739, 10.405], ["Mo", 0.0, 8.915, 10.666], ["Mo", 0.0, 6.329, 11.395], ["Mo", 0.0, 3.602, 11.487], ["Mo", 0.0, 0.865, 11.525], ["Mo", 2.228, 13.636, 11.557], ["Mo", 2.228, 10.897, 11.608], ["Mo", 0.0, 9.964, 12.883], ["Mo", 0.0, 12.749, 12.883], ["Mo", 0.0, 15.473, 12.883], ["Mo", 2.228, 2.723, 12.883], ["Mo", 2.228, 5.498, 12.883], ["Mo", 2.228, 8.148, 12.883], ["Mo", 2.228, 10.897, 14.157], ["Mo", 2.228, 13.636, 14.208], ["Mo", 0.0, 0.865, 14.241], ["Mo", 0.0, 3.602, 14.279], ["Mo", 0.0, 6.329, 14.371], ["Mo", 0.0, 8.915, 15.099], ["Mo", 0.0, 11.739, 15.36], ["Mo", 0.0, 14.485, 15.461], ["Mo", 2.228, 1.7, 15.526], ["Mo", 2.228, 4.417, 15.61], ["Mo", 2.228, 7.061, 15.799], ["Mo", 2.228, 9.781, 16.407], ["Mo", 2.228, 12.588, 16.661], ["Mo", 2.228, 15.326, 16.766], ["Mo", 0.0, 2.525, 16.865], ["Mo", 0.0, 5.2, 17.027], ["Mo", 0.0, 7.843, 17.381], ["Mo", 0.0, 10.61, 17.729], ["Mo", 0.0, 13.389, 17.946], ["Mo", 2.228, 0.61, 18.08], ["Mo", 2.228, 3.304, 18.22], ["Mo", 2.228, 5.96, 18.435], ["Mo", 2.228, 8.647, 18.769], ["Mo", 2.228, 11.42, 19.053], ["Mo", 2.228, 14.194, 19.268], ["Mo", 0.0, 1.4, 19.422], ["Mo", 0.0, 4.08, 19.601], ["Mo", 0.0, 6.749, 19.847], ["Mo", 0.0, 9.48, 20.142], ["Mo", 0.0, 12.239, 20.392], ["Mo", 0.0, 14.987, 20.594], ["Mo", 2.228, 2.181, 20.775], ["Mo", 2.228, 4.864, 20.98], ["Mo", 2.228, 7.562, 21.222], ["Mo", 2.228, 10.29, 21.49], ["Mo", 2.228, 13.042, 21.733], ["Mo", 0.0, 0.262, 21.946], ["Mo", 0.0, 2.968, 22.145], ["Mo", 0.0, 5.664, 22.354], ["Mo", 0.0, 8.37, 22.6], ["Mo", 0.0, 11.104, 22.847], ["Mo", 0.0, 13.841, 23.075], ["Mo", 2.228, 1.049, 23.293], ["Mo", 2.228, 3.758, 23.504], ["Mo", 2.228, 6.461, 23.724], ["Mo", 2.228, 9.182, 23.958], ["Mo", 2.228, 11.911, 24.194], ["Mo", 2.228, 14.643, 24.424], ["Mo", 0.0, 1.848, 24.649], ["Mo", 0.0, 4.56, 24.874], ["Mo", 0.0, 7.276, 25.088], ["Mo", 0.0, 9.996, 25.317]], "upper_crystal": {"fills_the_heights_above_A": 25.432, "vectors_A": [[4.4559, 0.0, 0.0], [2.2279, 15.5158, 0.0], [0.0, 2.7193, 0.2262]], "atoms_A": [["Mo", 2.228, 14.156, 19.211]]}}, "run_times": ["r²SCAN relaxation between two leads, in our DFT code (172 atoms): 25 s on one H200.", "r²SCAN transmission in our DFT code (242 atoms): 710 s on one H200.", "PBEsol transmission in our DFT code (242 atoms): 542 s on one H200.", "LAK transmission in our DFT code (242 atoms): 2,365 s on one H200."]}